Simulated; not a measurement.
{"formula": "Pd8Ag2Al", "space_group": "C2/m", "property": "orbital make-up of the electronic states", "method": {"name": "r²SCAN, with Löwdin's projections of the states", "program": "our DFT code", "known_error": "In our tests on 61 crystals, our DFT code and VASP agreed within 0.05 eV on a centre and 1 point on a share nine times in ten, but another choice of orbitals often changes a share by 10 to 60% of itself, and typically moves a centre by 0.1 eV, or by 0.3 for an early metal's d and 0.7 for a metal's p."}, "notes": ["Our DFT code projects the states on free atoms' orbitals, made orthogonal by Löwdin's method, and our own script averages over energy, so counts and shares are approximate.", "A shell's centre is the mean energy of the middle 80% of its filled states, over all its element's atoms, and its marks are the means around their 10% and 90% points. Its count includes its share of the bonds, so a formally empty shell has one too.", "Energies are from the Fermi level, and states are counted down to −12 eV, or −17 for Al 3p. A shell may have gaps between its marks, so its centre is a mean and needn't be a level. Weight in a distant band can pull a mark far out, and the centre too.", "Densities of states are of both spins, and are converged to about 5%, except beside narrow peaks and in dips. Those at the Fermi level are averaged over about 0.1 eV, so beside a steep edge they take in its tail.", "The rest of the states lies in shells that aren't named, such as most elements' outer s, or in no orbital, as between the atoms. Most metals' empty p shells aren't projected on, so their neighbours' counts and shares take in part of that weight."], "structure": {"cell": {"a": 14.107, "b": 3.94, "c": 6.244, "beta": 106.05}, "sites": [["Pd", "4i", 0.0868, 0, 0.4403], ["Pd", "4i", 0.1776, 0, 0.9077], ["Pd", "4i", 0.3691, 0, 0.8298], ["Pd", "4i", 0.4556, 0, 0.2719], ["Ag", "4i", 0.2736, 0, 0.3632], ["Al", "2a", 0, 0, 0]], "relaxed_in": "r²SCAN", "starting_structure": "a calculated one from the Alexandria database"}, "values": {"filled_shells": {"Pd 4d": {"electrons_per_atom": 9.4, "centre_eV": -2.45, "lower_mark_eV": -4.6, "upper_mark_eV": -0.6}, "Ag 4d": {"electrons_per_atom": 9.8, "centre_eV": -4.3, "lower_mark_eV": -5.4, "upper_mark_eV": -2.1}, "Al 3p": {"electrons_per_atom": 1.9, "centre_eV": -3.88, "lower_mark_eV": -5.5, "upper_mark_eV": -1.3}}, "states_at_the_fermi_level_per_eV_per_atom": 0.77, "mean_states_per_eV_per_atom_in_ranges_from_the_fermi_level": {"−1.5 to 0 eV": 1.54, "−0.3 to 0 eV": 1.03, "0 to 0.3 eV": 0.48, "0 to 1.5 eV": 0.32}, "shares_at_the_fermi_level_percent": {"Pd 4d": 86, "Al 3p": 2, "Ag 4d": 2, "the rest": 10}, "states_at_the_fermi_level_per_eV_per_atom_of_its_element": {"Pd 4d": 0.91, "Ag 4d": 0.082, "Al 3p": 0.17}}, "ground_state": {"method": "r²SCAN", "program": "our DFT code", "energy_above_hull_meV_per_atom": 17, "magnetic_order": "none"}, "notes_on_the_results": {"notes": ["Within 1.5 eV of the Fermi level the density of states, per eV and atom and averaged over about 0.1 eV, is highest (1.93) at −1.10 eV. Within 1.5 eV of the Fermi level it is lowest (0.25) at +0.95 eV."]}, "run_times": {"this_property": ["Our DFT code, r²SCAN single point with density of states (11 atoms, 486 k-points, 3,179-point k-mesh for the density of states): 49 s on 16 vCPUs (AMD EPYC)."]}}